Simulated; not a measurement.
{"material": "amorphous SiO₂/largely crystalline HfO₂ with an oxide layer of 50% Mg and 50% Nb, at 10.9×10¹⁴ cations/cm²", "family": "thinner and thicker dipole layers between amorphous silica and largely crystalline hafnia", "design": {"dopant": "Mg", "codopant": "Nb", "share": 50, "cations": 12}, "added_cations_1e14_per_cm2": {"Mg": 5.44, "Nb": 5.44}, "method": "Learned potentials made this structure. NEP89 quenched the two films, and PET-MAD relaxed them, and then, with every mass set to 25 u, melted the middle of the stack at 5000 K, held it at 3200 K for 4.5 ps, cooled it to 1400 K in 9 ps and then to 100 K, and relaxed it. r²SCAN at 500 eV (PAW, Γ point, dipole correction) then relaxed it for up to 12 steps, towards 0.12 eV/Å. Atoms tagged 0 stayed where the potentials put them, and those tagged 2 moved as one body. The undoped stacks' and crystalline oxides' values were calculated beforehand in the DFT code, with the same PAW files. A threshold shift is the vacuum step of a blank, which is the same stack with a layer of HfO₂, less this stack's. The blank's layer has as many cations as this one. What HSE06 adds to the blank is taken from a blank with eight. No cell was tested for whether bonds still join the silica to the hafnia.", "check_against_measurements": "At this dose the method failed its check. With La, Al and Y, mean shifts from the blank were 0.37 V off, where predicting no shift gives 0.29, though the three came out in the measured order. From the stack with no layer, which wasn't the check's zero, they were 0.20 V off. The measured values were interpolated or scaled from other doses, and the other elements and quantities are unchecked at this one. Measured with Mg alone, in other stacks: −0.2 V (Ritzenthaler et al., ICICDT 2015) and −0.5 V (Sato et al., VLSI Symposium 2008), both at unknown doses. No measured shift was compared for Nb.", "limits": "There is no silicon channel, gate metal or fixed charge, and the layer was put at the interface by hand. The potentials have no explicit long-range electrostatics. PET-MAD's energies favour large dipoles more than r²SCAN's do, so it probably exaggerates differences between layers. The slab's free faces can set its gap. The melt's height is fixed by an assumed volume for each oxide, which the added thickness mostly repeats.", "note": "This is one small glass. Its step scatters from glass to glass by 0.6 to 1.2 V, depending on the layer, so only the mean of many is a prediction. A state's shares are as the DFT code divides it among the atoms, and another division would give other shares.", "zero_of_the_shifts": "The blank only adds HfO₂ to HfO₂, which should shift nothing, yet its vacuum step lies 0.41 ± 0.05 V from that of the stack with no layer, for an unknown cause. So the zero of these shifts is unsure by about that much, and those from the blank were mostly more negative than the measured ones. This layer's mean shift is negative from the blank and positive from the stack with no layer, so the calculation doesn't show which way it moves a threshold.", "threshold_shift_of_all_cells_V": {"mean": -0.16, "standard_error": 0.075, "cells": 128, "mean_from_the_stack_with_no_layer": 0.25}, "r2SCAN": {"vacuum_step_hafnia_less_silica_eV": -2.019, "slab_gap_eV": 3.238, "highest_filled_state_shares": {"Si": 0.03, "O": 0.95, "Hf": 0.0, "Mg": 0.01, "Nb": 0.01}, "lowest_empty_state_shares": {"Si": 0.0, "O": 0.32, "Hf": 0.08, "Mg": 0.0, "Nb": 0.59}, "threshold_shift_V": 0.756, "largest_force_left_eV_per_angstrom": 0.101, "dopants": {"Mg": {"effective_coordination_number": 4.63, "oxygen_bond_angstrom": 2.053, "share_of_its_oxygens_on_Si": 0.54, "share_of_its_oxygens_on_Hf": 0.46}, "Nb": {"effective_coordination_number": 4.57, "oxygen_bond_angstrom": 1.913, "share_of_its_oxygens_on_Si": 0.32, "share_of_its_oxygens_on_Hf": 0.54}}, "Si_O_Si_bridges": 39, "oxygens_on_one_Si": 18, "O_O_bonds": 0}, "structure_from_the_learned_potentials": {"cell_angstrom": [10.5, 10.5, 30.0], "elements": "Si Si O O Si O Si O Si Si O O O O O O Si O O Si O O Si O O O O O Si O O O O Si O O Si Si O O Si O Si Si O O Si Si O O O O O O Si O O O O O O O Si O O Si O Si Si O O Si O O O Hf Hf O Hf Hf O Hf Hf O O O O O O Hf O O O O O O O O O Hf Hf O O O Hf Hf O O O Hf O O O O Hf O Hf O O Hf Hf O Hf Hf Hf Hf O O O O O Hf O Hf O O O O O Hf O O O Hf O O Mg Nb O O O O Mg O O O O O O O O Mg Nb Mg O Nb Nb O O O Mg Nb Mg O O Nb O", "tags": "101011110001111000100001101100000001100111100011101010011100011000010001112212221112122122111221222121121112122221211122121121211122221121211122111111111111111111111111111111111", "positions_angstrom": [[8.032, 2.932, 16.574], [3.743, 7.962, 6.127], [0.159, 7.409, 15.232], [6.683, 7.696, 8.022], [0.856, 2.108, 12.132], [1.312, 7.756, 9.51], [6.037, 8.372, 11.289], [2.691, 5.593, 9.132], [7.82, 4.75, 7.18], [2.595, 2.684, 7.456], [5.491, 1.182, 6.293], [2.307, 1.396, 12.324], [5.998, 4.984, 12.512], [5.963, 9.651, 10.253], [4.528, 0.802, 13.418], [7.615, 5.301, 8.698], [2.109, 6.927, 8.436], [10.08, 1.79, 8.292], [6.077, 6.984, 10.391], [6.416, 6.373, 8.906], [4.412, 10.348, 8.255], [3.906, 3.559, 7.775], [4.159, 0.345, 6.719], [9.648, 8.832, 13.282], [8.829, 7.235, 17.085], [9.396, 4.462, 7.016], [4.177, 3.157, 12.597], [4.44, 1.182, 10.688], [6.806, 7.455, 6.41], [1.114, 6.364, 7.304], [6.284, 1.548, 8.789], [2.072, 2.208, 8.892], [2.573, 7.153, 5.274], [4.028, 4.717, 8.896], [5.128, 5.672, 8.243], [0.277, 1.444, 10.772], [0.082, 8.782, 9.262], [6.64, 1.864, 7.224], [7.368, 5.939, 6.154], [3.457, 5.779, 12.429], [3.753, 7.557, 16.388], [10.355, 2.121, 13.356], [0.118, 8.149, 12.17], [9.496, 8.738, 6.482], [3.752, 9.564, 5.826], [1.523, 3.654, 6.783], [3.9, 1.632, 12.138], [0.756, 1.281, 9.259], [4.532, 4.283, 10.365], [0.493, 5.216, 5.087], [7.991, 5.959, 14.934], [6.892, 3.44, 6.947], [2.217, 0.399, 15.225], [9.544, 8.254, 8.043], [1.056, 6.641, 5.712], [1.08, 3.716, 11.8], [10.02, 8.78, 10.778], [0.837, 10.185, 8.937], [3.296, 7.754, 7.691], [2.926, 1.389, 6.565], [8.011, 1.134, 6.826], [1.519, 8.572, 12.9], [4.466, 4.661, 11.969], [10.473, 7.84, 5.529], [5.292, 7.533, 5.794], [9.605, 1.288, 6.798], [10.063, 10.273, 6.417], [5.3, 0.426, 9.513], [0.107, 3.94, 6.079], [7.954, 8.522, 5.94], [10.096, 2.412, 5.69], [8.073, 9.183, 13.348], [8.233, 7.216, 19.801], [3.209, 0.705, 18.957], [1.88, 4.018, 23.096], [8.6, 0.517, 24.478], [4.911, 4.385, 16.994], [4.598, 7.523, 22.903], [3.353, 0.519, 24.488], [6.014, 2.269, 23.378], [3.548, 8.615, 17.681], [7.182, 9.14, 19.701], [1.829, 2.194, 19.613], [9.851, 4.021, 22.892], [0.648, 0.594, 19.072], [9.85, 0.52, 22.896], [4.649, 2.272, 24.854], [0.584, 9.343, 21.229], [4.599, 0.523, 22.9], [0.767, 5.769, 23.378], [7.952, 4.408, 19.954], [8.943, 4.209, 16.974], [5.944, 0.368, 19.276], [9.848, 7.52, 22.893], [1.879, 7.521, 23.098], [8.872, 10.014, 18.982], [9.897, 2.272, 24.852], [7.457, 9.27, 24.902], [7.457, 5.765, 24.907], [4.495, 0.547, 20.707], [6.014, 9.269, 23.38], [0.378, 3.808, 19.345], [3.085, 5.965, 20.569], [2.206, 2.269, 24.913], [6.746, 5.857, 19.384], [4.328, 7.582, 20.876], [5.643, 7.628, 19.433], [2.208, 9.27, 24.913], [5.73, 9.317, 21.317], [3.352, 7.519, 24.49], [7.129, 0.519, 23.086], [4.599, 4.027, 22.902], [1.879, 0.519, 23.1], [8.515, 1.983, 20.467], [0.766, 2.269, 23.382], [0.516, 2.136, 21.251], [1.952, 9.384, 18.824], [0.995, 9.263, 17.094], [9.898, 9.265, 24.852], [8.603, 7.516, 24.479], [9.943, 5.759, 16.26], [7.456, 2.267, 24.901], [9.706, 0.363, 20.674], [9.915, 7.71, 20.798], [0.765, 9.268, 23.381], [9.533, 3.695, 20.822], [7.129, 4.019, 23.088], [7.374, 8.527, 14.686], [5.662, 5.73, 21.248], [0.245, 4.807, 14.625], [7.126, 7.517, 23.094], [3.352, 4.019, 24.489], [9.898, 5.766, 24.849], [8.602, 4.016, 24.477], [8.503, 9.281, 21.282], [4.981, 0.182, 15.907], [4.649, 5.77, 24.864], [7.617, 0.194, 13.532], [2.206, 5.77, 24.909], [4.278, 4.043, 20.772], [1.054, 7.528, 19.464], [0.197, 5.706, 21.058], [4.651, 9.272, 24.859], [6.012, 5.767, 23.385], [5.351, 4.262, 19.106], [10.034, 10.257, 15.305], [3.252, 7.548, 13.111], [0.883, 9.035, 15.067], [8.62, 4.368, 12.669], [4.933, 8.49, 12.492], [3.71, 6.015, 16.922], [3.19, 2.241, 21.055], [6.84, 2.5, 19.442], [7.765, 2.998, 14.905], [6.436, 5.955, 17.369], [0.012, 6.522, 12.14], [3.728, 2.839, 16.283], [5.21, 7.853, 15.718], [6.82, 8.93, 17.572], [8.832, 1.565, 16.675], [2.789, 8.001, 15.149], [5.576, 9.563, 14.209], [7.15, 7.541, 16.357], [9.821, 0.04, 17.323], [2.801, 3.978, 19.159], [10.392, 4.752, 12.842], [7.092, 4.623, 14.015], [5.668, 2.372, 21.134], [5.612, 4.543, 15.156], [3.278, 9.222, 20.522], [8.981, 1.306, 14.497], [3.738, 1.309, 15.185], [5.072, 9.972, 17.689], [0.965, 5.702, 17.619], [6.634, 2.962, 17.41], [1.464, 5.506, 19.357], [7.473, 8.44, 12.042]]}, "structure_after_r2SCAN": {"cell_angstrom": [10.5, 10.5, 30.0], "elements": "Si Si O O Si O Si O Si Si O O O O O O Si O O Si O O Si O O O O O Si O O O O Si O O Si Si O O Si O Si Si O O Si Si O O O O O O Si O O O O O O O Si O O Si O Si Si O O Si O O O Hf Hf O Hf Hf O Hf Hf O O O O O O Hf O O O O O O O O O Hf Hf O O O Hf Hf O O O Hf O O O O Hf O Hf O O Hf Hf O Hf Hf Hf Hf O O O O O Hf O Hf O O O O O Hf O O O Hf O O Mg Nb O O O O Mg O O O O O O O O Mg Nb Mg O Nb Nb O O O Mg Nb Mg O O Nb O", "tags": "101011110001111000100001101100000001100111100011101010011100011000010001112212221112122122111221222121121112122221211122121121211122221121211122111111111111111111111111111111111", "positions_angstrom": [[8.065, 2.852, 16.384], [3.743, 7.962, 6.127], [0.193, 7.323, 15.066], [6.683, 7.696, 8.022], [0.92, 2.079, 12.055], [1.321, 7.768, 9.508], [6.068, 8.368, 11.229], [2.697, 5.6, 9.143], [7.82, 4.75, 7.18], [2.595, 2.684, 7.456], [5.491, 1.182, 6.293], [2.357, 1.369, 12.339], [6.04, 4.94, 12.363], [5.999, 9.658, 10.219], [4.613, 0.738, 13.301], [7.615, 5.301, 8.698], [2.109, 6.927, 8.436], [10.08, 1.79, 8.292], [6.047, 6.97, 10.373], [6.416, 6.373, 8.906], [4.412, 10.348, 8.255], [3.906, 3.559, 7.775], [4.159, 0.345, 6.719], [9.704, 8.724, 13.194], [8.855, 7.146, 16.911], [9.396, 4.462, 7.016], [4.22, 3.113, 12.578], [4.42, 1.178, 10.619], [6.806, 7.455, 6.41], [1.114, 6.364, 7.304], [6.284, 1.548, 8.789], [2.072, 2.208, 8.892], [2.573, 7.153, 5.274], [4.028, 4.717, 8.896], [5.128, 5.672, 8.243], [0.332, 1.334, 10.749], [0.102, 8.795, 9.217], [6.64, 1.864, 7.224], [7.368, 5.939, 6.154], [3.48, 5.724, 12.399], [3.766, 7.445, 16.208], [10.411, 2.163, 13.263], [0.174, 8.109, 12.04], [9.496, 8.738, 6.482], [3.752, 9.564, 5.826], [1.523, 3.654, 6.783], [3.942, 1.602, 12.083], [0.776, 1.253, 9.22], [4.518, 4.216, 10.336], [0.493, 5.216, 5.087], [8.016, 5.9, 14.753], [6.892, 3.44, 6.947], [2.276, 0.255, 15.118], [9.544, 8.254, 8.043], [1.056, 6.641, 5.712], [1.168, 3.658, 11.631], [10.026, 8.825, 10.72], [0.881, 10.172, 8.849], [3.296, 7.754, 7.691], [2.926, 1.389, 6.565], [8.011, 1.134, 6.826], [1.576, 8.557, 12.743], [4.482, 4.61, 11.926], [10.473, 7.84, 5.529], [5.292, 7.533, 5.794], [9.605, 1.288, 6.798], [10.063, 10.273, 6.417], [5.314, 0.419, 9.487], [0.107, 3.94, 6.079], [7.954, 8.522, 5.94], [10.096, 2.412, 5.69], [8.139, 9.135, 13.221], [8.19, 7.067, 19.603], [3.182, 0.562, 18.751], [1.813, 3.873, 22.857], [8.532, 0.372, 24.239], [4.933, 4.271, 16.76], [4.531, 7.377, 22.664], [3.286, 0.374, 24.249], [5.947, 2.123, 23.138], [3.542, 8.48, 17.51], [7.16, 8.988, 19.488], [1.804, 2.06, 19.385], [9.783, 3.876, 22.653], [0.62, 0.47, 18.838], [9.782, 0.374, 22.657], [4.582, 2.127, 24.615], [0.552, 9.209, 20.993], [4.532, 0.377, 22.661], [0.699, 5.624, 23.139], [7.919, 4.27, 19.747], [8.965, 4.138, 16.781], [5.924, 0.227, 19.062], [9.78, 7.375, 22.654], [1.812, 7.376, 22.859], [8.89, 9.821, 18.767], [9.83, 2.126, 24.613], [7.39, 9.125, 24.663], [7.389, 5.62, 24.668], [4.458, 0.403, 20.469], [5.946, 9.124, 23.141], [0.342, 3.669, 19.108], [3.054, 5.835, 20.329], [2.139, 2.124, 24.674], [6.713, 5.715, 19.172], [4.295, 7.447, 20.634], [5.614, 7.485, 19.2], [2.14, 9.124, 24.673], [5.69, 9.167, 21.087], [3.284, 7.374, 24.251], [7.061, 0.374, 22.847], [4.532, 3.881, 22.663], [1.812, 0.374, 22.861], [8.487, 1.838, 20.218], [0.699, 2.123, 23.142], [0.479, 1.992, 21.019], [1.92, 9.253, 18.624], [0.993, 9.119, 16.902], [9.831, 9.12, 24.613], [8.535, 7.37, 24.24], [9.972, 5.68, 16.055], [7.388, 2.121, 24.662], [9.677, 0.227, 20.439], [9.877, 7.578, 20.555], [0.698, 9.123, 23.142], [9.502, 3.551, 20.578], [7.062, 3.874, 22.848], [7.412, 8.492, 14.547], [5.616, 5.588, 21.021], [0.309, 4.756, 14.428], [7.058, 7.372, 22.855], [3.284, 3.874, 24.25], [9.83, 5.621, 24.61], [8.535, 3.871, 24.238], [8.466, 9.152, 21.069], [5.028, 0.133, 15.755], [4.581, 5.624, 24.625], [7.71, 0.152, 13.382], [2.138, 5.624, 24.67], [4.242, 3.901, 20.533], [1.025, 7.387, 19.253], [0.152, 5.568, 20.831], [4.583, 9.126, 24.619], [5.944, 5.621, 23.146], [5.324, 4.125, 18.877], [10.109, 10.226, 15.128], [3.305, 7.517, 13.003], [0.912, 8.952, 14.878], [8.689, 4.326, 12.481], [4.981, 8.474, 12.435], [3.729, 5.899, 16.713], [3.154, 2.098, 20.833], [6.811, 2.359, 19.209], [7.828, 2.92, 14.716], [6.462, 5.835, 17.163], [0.09, 6.486, 11.972], [3.711, 2.739, 16.155], [5.229, 7.769, 15.559], [6.837, 8.806, 17.382], [8.87, 1.488, 16.514], [2.802, 7.905, 14.983], [5.645, 9.548, 14.088], [7.179, 7.418, 16.16], [9.842, -0.068, 17.126], [2.768, 3.84, 18.96], [10.463, 4.705, 12.65], [7.167, 4.54, 13.817], [5.633, 2.233, 20.902], [5.67, 4.425, 14.95], [3.242, 9.083, 20.322], [9.056, 1.262, 14.348], [3.751, 1.231, 15.041], [5.081, 9.807, 17.475], [1.001, 5.565, 17.397], [6.649, 2.862, 17.184], [1.43, 5.368, 19.146], [7.531, 8.39, 11.924]]}, "run_times": ["melt and quench of 2 cells with the learned potential PET-MAD, 64 runs (177 atoms): 2,523 to 6,088 s each on 4 vCPUs (AMD EPYC, Intel Xeon).", "r²SCAN relaxation, 128 runs (177 atoms): 108 to 919 s each on 16 vCPUs (AMD EPYC, Intel Xeon).", "HSE06 single point, 4 runs (177 atoms): 481 to 632 s each on 16 vCPUs (AMD EPYC)."]}